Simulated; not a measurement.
{"formula": "KClO3", "space_group": "P2_1/m", "property": "relaxed structure and ground state", "method": {"name": "PBE", "program": "dft", "in_general": "The crystal is relaxed with density functional theory in a plane-wave PAW code, using PBE, a GGA functional, with spin. DFT starts from a learned potential's guess (PET-MAD or PET-OMat) where that lies near the starting structure, and from the starting structure too where the guess goes far. A few collinear magnetic orders are tried wherever a moment survives, and the relaxation keeps the starting symmetry unless such an order lowers it. All this is at 0 K, for perfectly ordered crystals, without zero-point energy, spin–orbit coupling, a Hubbard U or long-range dispersion forces."}, "structure": {"cell": {"a": 4.745, "b": 5.739, "c": 7.416, "beta": 110.41}, "sites": [["K", "2e", 0.1371, 0.25, 0.2943], ["Cl", "2e", 0.4512, 0.25, 0.8162], ["O", "2e", 0.7901, 0.25, 0.8886], ["O", "4f", 0.349, 0.0385, 0.6884]], "relaxed_in": "PBE", "starting_structure": "a measured one from the Crystallography Open Database", "before_relaxation": {"space_group": "P2_1/m", "cell": {"a": 4.63, "b": 5.568, "c": 6.968, "beta": 108.37}, "sites": [["K", "2e", 0.1469, 0.25, 0.2914], ["Cl", "2e", 0.4465, 0.25, 0.8255], ["O", "2e", 0.7844, 0.25, 0.8835], ["O", "4f", 0.3399, 0.0361, 0.6943]]}}, "values": {"volume_Å3_per_atom": 18.92, "density_g_per_cm3": 2.15, "formation_energy_eV_per_atom": -0.735, "band_gap_eV": 5.43, "least_direct_gap_eV": 5.43, "magnetic_order": "none"}, "measured": ["Measured at an unlisted temperature: a = 4.630 Å, b = 5.568 Å, c = 6.968 Å and β = 108.37° (Acta Crystallographica B 37, 913, 1981; COD 2106873). The relaxed volume is 11.0% larger. In the measured cell, the relaxed fractional coordinates put every atom within 0.08 Å of its measured place."], "notes_on_the_results": {"notes": ["Relaxed KClO₃: space group P2_1/m, 10 atoms in the primitive cell, 18.92 Å³ per atom, 2.15 g/cm³", "Neighbours: K has 9 O at 2.88 to 3.24 Å. Cl has 3 O at 1.51 Å. O1 has 1 Cl at 1.51 Å and 3 K (1 at 2.88 and 2 at 3.24 Å). O2 has 1 Cl at 1.51 Å and 3 K (1 at 2.88, 1 at 2.91 and 1 at 3.00 Å). The shortest K–Cl distance is 3.63 Å.", "Formation energy: −0.735 eV per atom, from bcc K (space group Im-3m), Cl₂ molecules and O₂ molecules.", "Magnetism: no moments survive from a start with parallel spins.", "Band gap (PBE): 5.43 eV, direct, at a point near k = (0.5, 0.31, −0.5). The valence bands are as high at a point near k = (0.5, 0.2, −0.5), to within 0.01 eV. Here k is in the reciprocal axes of the conventional cell."]}, "run_times": {"this_calculation": ["PBE single point, 2 runs (10 atoms): 6 s (200 k-points) and 7 s (48 k-points, spin-polarised) on 4 vCPUs (AMD EPYC).", "PBE relaxation, 2 runs (10 atoms, 48 k-points): 4 s (2 steps) and 8 s (10 steps) on 4 vCPUs (AMD EPYC).", "PBE single point with band energies, 3 runs (10 atoms, 48 k-points): from 4 s (bands at 45 k-points) to 7 s (bands at 121 k-points) on 4 vCPUs (AMD EPYC), summing to 16 s.", "Together these used 2.7 vCPU-minutes."]}}